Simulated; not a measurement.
{"formula": "Ca2Bi2O2S3", "space_group": "C2/m", "property": "Seebeck coefficient against doping and temperature", "of": {"carriers": "holes"}, "method": {"name": "Boltzmann equation at a constant relaxation time, on HSE06's bands with spin–orbit coupling, as our own script fitted them to its levels and r²SCAN's", "program": "The DFT code and BoltzTraP2 26.3.1", "known_error": "In our only tests with gaps over 1 eV in r²SCAN, on three oxides and TiCoSb, whose gaps reach 2.2 eV, it fell short of all 14 measured coefficients, typically by a third."}, "notes": ["BoltzTraP2 interpolated the bands from 429 k-points that symmetry leaves distinct, and misses further points near the edges by about 1 meV.", "Each mass is that of one parabolic band with as many holes and the same conductivity or Seebeck coefficient.", "The values without an axis are for grains of all orientations side by side. In so low a symmetry the axes are the conductivity's principal ones, which are found anew at each doping and temperature.", "While one sign of carrier conducts, the coefficient depends on how the relaxation time changes with energy, and not on its length. The second set of values has scattering in proportion to the density of states, which in doped crystals missed measurements by more, nearly always falling short, and sometimes had the wrong sign.", "Doping only moves the Fermi level in the static crystal's bands, which is crude at 10²¹ per cm³. Phonon drag and polarons are left out, and whether the crystal can be so doped or so heated isn't calculated.", "The remaining notes are on the crystal's structure and ground state.", "Without spin–orbit coupling, the gap in r²SCAN of a compound of Pb, Bi or Po can be far wider than the real one, as it is in PbTe and Bi₂Te₃.", "With spin–orbit coupling a gap in r²SCAN is usually too narrow, so it needn't be nearer the real one than the gap without."], "caution": "Some of these results are doubtful; see the notes after them.", "structure": {"cell": {"a": 12.805, "b": 3.916, "c": 9.927, "beta": 127.9}, "sites": [["Ca", "4i", 0.1068, 0, 0.361], ["Bi", "4i", 0.292, 0, 0.8559], ["O", "4i", 0.2901, 0, 0.6406], ["S", "2a", 0, 0, 0], ["S", "4i", 0.3955, 0, 0.2637]], "relaxed_in": "r²SCAN", "starting_structure": "a calculated one, made by putting other elements into a structure from the Materials Project or the Crystallography Open Database and relaxing it with the learned potential PET-OMat"}, "values": {"net_doping_per_cm3": [1e+18, 1e+19, 1e+20, 1e+21], "seebeck_coefficient_microvolt_per_K": {"300 K": [486, 291, 118, 41], "600 K": [579, 382, 195, 78], "900 K": [641, 444, 252, 107]}, "seebeck_coefficient_with_scattering_by_density_of_states_microvolt_per_K": {"300 K": [438, 245, 84, -18], "600 K": [524, 327, 140, -1], "900 K": [572, 374, 181, 24]}, "seebeck_coefficient_by_axis_microvolt_per_K": {"best conducting": {"300 K": [477, 281, 108, 47], "600 K": [564, 367, 214, 85], "900 K": [662, 464, 272, 113]}, "second": {"300 K": [505, 309, 132, 36], "600 K": [601, 404, 180, 71], "900 K": [625, 427, 237, 100]}, "third": {"300 K": [479, 284, 111, 27], "600 K": [566, 369, 181, 68], "900 K": [626, 428, 237, 100]}}, "conductivity_over_relaxation_time_1e18_per_ohm_m_s": {"300 K": [0.033, 0.33, 3.3, 27], "600 K": [0.032, 0.32, 3.2, 25], "900 K": [0.03, 0.3, 2.9, 23]}, "conductivity_over_relaxation_time_by_axis_1e18_per_ohm_m_s": {"best conducting": {"300 K": [0.048, 0.48, 4.4, 43], "600 K": [0.043, 0.42, 4.0, 40], "900 K": [0.039, 0.39, 4.0, 37]}, "second": {"300 K": [0.033, 0.34, 3.8, 28], "600 K": [0.038, 0.38, 4.0, 26], "900 K": [0.037, 0.37, 3.5, 24]}, "third": {"300 K": [0.018, 0.18, 1.7, 9.6], "600 K": [0.017, 0.16, 1.6, 9.7], "900 K": [0.014, 0.14, 1.4, 9.3]}}, "undoped_seebeck_coefficient_microvolt_per_K": {"900 K": -60}, "undoped_seebeck_coefficient_with_scattering_by_density_of_states_microvolt_per_K": {"900 K": 415}, "undoped_seebeck_coefficient_by_axis_microvolt_per_K": {"best conducting": {"900 K": -503}, "second": {"900 K": 1001}, "third": {"900 K": 974}}, "undoped_conductivity_over_relaxation_time_1e18_per_ohm_m_s": {"900 K": 0.00012}, "undoped_conductivity_over_relaxation_time_by_axis_1e18_per_ohm_m_s": {"best conducting": {"900 K": 0.00026}, "second": {"900 K": 7.9e-05}, "third": {"900 K": 3.1e-05}}, "undoped_carriers_of_each_sign_per_cm3": {"900 K": 2000000000000000.0}, "fermi_level_below_the_valence_band_top_eV": {"300 K": [-0.08, -0.02, 0.07, 0.32], "600 K": [-0.22, -0.1, 0.05, 0.3], "900 K": [-0.38, -0.2, -0.01, 0.27]}, "conductivity_mass_in_electron_masses": {"300 K": [0.85, 0.85, 0.85, 1.1], "600 K": [0.87, 0.87, 0.88, 1.1], "900 K": [0.94, 0.94, 0.96, 1.2]}, "seebeck_mass_in_electron_masses": {"300 K": [0.95, 0.95, 0.95, 1.4], "600 K": [0.97, 0.97, 0.99, 1.3], "900 K": [1.0, 1.0, 1.1, 1.3]}, "highest_power_factor_over_relaxation_time_1e10_W_per_m_K2_s": {"300 K": 4.6, "600 K": 15, "900 K": 27}, "doping_at_that_power_factor_per_cm3": {"300 K": 9e+19, "600 K": 1e+21, "900 K": 7e+20}, "seebeck_coefficient_at_that_power_factor_microvolt_per_K": {"300 K": 128, "600 K": 78, "900 K": 122}, "with_a_coefficient_of_at_least_100_microvolt_per_K": {"highest_power_factor_over_relaxation_time_1e10_W_per_m_K2_s": {"600 K": 14}, "doping_at_that_power_factor_per_cm3": {"600 K": 5e+20}, "seebeck_coefficient_at_that_power_factor_microvolt_per_K": {"600 K": 100}}, "gap_of_these_bands_eV": 1.82}, "ground_state": {"method": "r²SCAN", "program": "dft", "energy_above_hull_meV_per_atom": 13, "magnetic_order": "none"}, "notes_on_the_results": {"notes": ["The bands are r²SCAN's, corrected by a fit to HSE06's own levels at 55 k-points. Near the edges the fit misses a point that is left out of it by about 1 meV, on average.", "The bands have a gap of 1.82 eV, against a gap of 1.52 eV in r²SCAN with spin–orbit coupling.", "Within 0.3 eV of their top, the valence bands have maxima at the zone-boundary point k = (1, 0, 0) (one valley). Here k is in the reciprocal axes of the conventional cell. Valleys with a barrier of under 15 meV between them count as one.", "The undoped values hang on the gap, and the coefficient above all on the assumption that electrons and holes have the same relaxation time. At 900 K the two sets disagree even in its sign, so the bands alone don't settle it. At 900 K they hold only for a perfect crystal, since a real one's defects can outnumber so few carriers. At 900 K the coefficient can be tens of μV/K off, since the sums count no state over 18 kT from the Fermi level. At 300 and 600 K the gap is too wide for the sums to give them.", "The highest power factor is sought among the dopings of 10¹⁷ to 10²¹ per cm³ that give the coefficient the carriers' own sign, and leave the Fermi level within 0.5 eV of the gap. At 600 K it is still rising at one of those limits. At 600 K its coefficient is under 100 μV/K in size, so the carriers' own conduction of heat would leave a poor thermoelectric."]}, "run_times": {"this_property": ["r²SCAN+SOC single point with band energies, 5 runs (9 atoms, 48 k-points): from 10 s (bands at 12 k-points) to 35 s (bands at 150 k-points) on 16 vCPUs (AMD EPYC), summing to 1.7 min.", "Gaussian-process model of a hybrid's correction to the bands, 3 runs: 1 to 2 s each on 4 vCPUs (AMD EPYC), summing to 4 s.", "HSE06+SOC single point with band energies, 2 runs (9 atoms, 24 k-points, light settings): 76 s (bands at 24 k-points) and 76 s (bands at 19 k-points) on 16 vCPUs (AMD EPYC).", "BoltzTraP2, band interpolation and Boltzmann transport (9 atoms, 5 bands, 429 irreducible k-points): 4 s on 4 vCPUs (AMD EPYC).", "BoltzTraP2, band interpolation and search for valleys (9 atoms, 5 bands, 429 irreducible k-points): 3 s on 4 vCPUs (AMD EPYC).", "Together these used 68 vCPU-minutes."]}}